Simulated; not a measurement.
{"formula": "Zr4BiSb", "space_group": "I4mm", "property": "orbital make-up of the electronic states", "method": {"name": "r²SCAN, with Löwdin's projections of the states", "program": "our DFT code", "known_error": "In our tests on 61 crystals, our DFT code and VASP agreed within 0.05 eV on a centre and 1 point on a share nine times in ten, but another choice of orbitals often changes a share by 10 to 60% of itself, and typically moves a centre by 0.1 eV, or by 0.3 for an early metal's d and 0.7 for a metal's p."}, "notes": ["Our DFT code projects the states on free atoms' orbitals, made orthogonal by Löwdin's method, and our own script averages over energy, so counts and shares are approximate.", "A shell's centre is the mean energy of the middle 80% of its filled states, over all its element's atoms, and its marks are the means around their 10% and 90% points. Its count includes its share of the bonds, so a formally empty shell has one too.", "Energies are from the Fermi level, and states are counted down to −17 eV. A shell may have gaps between its marks, so its centre is a mean and needn't be a level. Weight in a distant band can pull a mark far out, and the centre too.", "Densities of states are of both spins, and are converged to about 5%, except beside narrow peaks and in dips. Those at the Fermi level are averaged over about 0.1 eV, so beside a steep edge they take in its tail.", "The rest of the states lies in shells that aren't named, such as most elements' outer s, or in no orbital, as between the atoms. Most metals' empty p shells aren't projected on, so their neighbours' counts and shares take in part of that weight.", "These states are calculated without spin–orbit coupling, which would split Bi 6p and Sb 5p."], "values": {"filled_shells": {"Zr 4d": {"electrons_per_atom": 3.2, "centre_eV": -1.75, "lower_mark_eV": -4.9, "upper_mark_eV": -0.3}, "Bi 6s": {"electrons_per_atom": 1.5, "centre_eV": -11.95, "lower_mark_eV": -12.4, "upper_mark_eV": -10.9}, "Bi 6p": {"electrons_per_atom": 3.6, "centre_eV": -3.67, "lower_mark_eV": -5.1, "upper_mark_eV": -2.3}, "Sb 5s": {"electrons_per_atom": 1.4, "centre_eV": -10.37, "lower_mark_eV": -10.8, "upper_mark_eV": -9.2}, "Sb 5p": {"electrons_per_atom": 3.6, "centre_eV": -3.75, "lower_mark_eV": -5.1, "upper_mark_eV": -2.5}}, "states_at_the_fermi_level_per_eV_per_atom": 0.65, "mean_states_per_eV_per_atom_in_ranges_from_the_fermi_level": {"−1.5 to 0 eV": 0.91, "−0.3 to 0 eV": 0.82, "0 to 0.3 eV": 0.56, "0 to 1.5 eV": 0.71}, "shares_at_the_fermi_level_percent": {"Zr 4d": 86, "Sb 5p": 2, "Bi 6p": 2, "the rest": 9}, "states_at_the_fermi_level_per_eV_per_atom_of_its_element": {"Zr 4d": 0.84, "Bi 6s": 0.007, "Bi 6p": 0.095, "Sb 5s": 0.008, "Sb 5p": 0.096}}, "structure": {"cell": {"a": 4.169, "c": 16.069}, "sites": [["Zr", "2a", 0, 0, 0], ["Zr", "2a", 0, 0, 0.3528], ["Zr", "4b", 0, 0.5, 0.1712], ["Bi", "2a", 0, 0, 0.813], ["Sb", "2a", 0, 0, 0.5352]], "relaxed_in": "r²SCAN", "starting_structure": "a calculated one from the Open Quantum Materials Database"}, "ground_state": {"method": "r²SCAN", "program": "our DFT code", "energy_above_hull_meV_per_atom": 0, "magnetic_order": "none"}, "notes_on_the_results": {"notes": ["Within 1.5 eV of the Fermi level the density of states, per eV and atom and averaged over about 0.1 eV, is highest (1.43) at −1.10 eV. It stays above half of that from −1.58 to −0.53 eV, which reaches beyond those 1.5 eV. Within 1.5 eV of the Fermi level it is lowest (0.50) at +0.30 eV."]}, "run_times": {"this_property": ["Our DFT code, r²SCAN single point with density of states (6 atoms, 9×9×9 k-mesh, 16×16×16 k-mesh for the density of states): 28 s on 16 vCPUs (AMD EPYC)."]}}